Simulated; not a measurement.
{"formula": "Na2SO4", "space_group": "Fddd", "property": "Seebeck coefficient against doping and temperature", "of": {"carriers": "electrons"}, "method": {"name": "Boltzmann equation at a constant relaxation time, on HSE06's bands with spin–orbit coupling, as our own script fitted them to its levels and r²SCAN's", "program": "The DFT code and BoltzTraP2 26.3.1", "known_error": "In our only tests with gaps over 1 eV in r²SCAN, on three oxides and TiCoSb, whose gaps reach 2.2 eV, it fell short of all 14 measured coefficients, typically by a third."}, "notes": ["BoltzTraP2 interpolated the bands from 93 k-points that symmetry leaves distinct, and misses further points near the edges by about 1 meV.", "Each mass is that of one parabolic band with as many electrons and the same conductivity or Seebeck coefficient.", "The values without an axis are for grains of all orientations side by side.", "While one sign of carrier conducts, the coefficient depends on how the relaxation time changes with energy, and not on its length. The second set of values has scattering in proportion to the density of states, which in doped crystals missed measurements by more, nearly always falling short, and sometimes had the wrong sign.", "The highest power factor is sought among the dopings of 10¹⁷ to 10²¹ per cm³ that give the coefficient the carriers' own sign, and leave the Fermi level within 0.5 eV of the gap.", "Doping only moves the Fermi level in the static crystal's bands, which is crude at 10²¹ per cm³. Phonon drag and polarons are left out, and whether the crystal can be so doped or so heated isn't calculated.", "The remaining notes are on the crystal's structure and ground state.", "The gap in r²SCAN is typically 20 to 30% too narrow, by our tests."], "caution": "Some of these results are doubtful; see the notes after them.", "structure": {"origin_choice": 2, "cell": {"a": 5.855, "b": 9.73, "c": 12.268}, "sites": [["Na", "16f", 0.125, 0.4401, 0.125], ["S", "8a", 0.125, 0.125, 0.125], ["O", "32h", 0.0213, 0.285, 0.4433]], "relaxed_in": "r²SCAN", "starting_structure": "a measured one from the Crystallography Open Database"}, "values": {"net_doping_per_cm3": [1e+18, 1e+19, 1e+20, 1e+21], "seebeck_coefficient_microvolt_per_K": {"300 K": [-410, -219, -72, null], "600 K": [-500, -305, -129, null], "900 K": [-554, -356, -171, null]}, "seebeck_coefficient_with_scattering_by_density_of_states_microvolt_per_K": {"300 K": [-362, -176, -48, null], "600 K": [-453, -259, -94, null], "900 K": [-505, -309, -130, null]}, "seebeck_coefficient_by_axis_microvolt_per_K": {"a": {"300 K": [-410, -219, -72, null], "600 K": [-500, -305, -129, null], "900 K": [-553, -356, -171, null]}, "b": {"300 K": [-410, -219, -71, null], "600 K": [-500, -304, -128, null], "900 K": [-553, -356, -171, null]}, "c": {"300 K": [-410, -219, -72, null], "600 K": [-501, -305, -129, null], "900 K": [-554, -357, -171, null]}}, "conductivity_over_relaxation_time_1e18_per_ohm_m_s": {"300 K": [0.053, 0.53, 5.2, null], "600 K": [0.052, 0.52, 5.1, null], "900 K": [0.051, 0.51, 5.0, null]}, "conductivity_over_relaxation_time_by_axis_1e18_per_ohm_m_s": {"a": {"300 K": [0.053, 0.53, 5.2, null], "600 K": [0.052, 0.52, 5.1, null], "900 K": [0.051, 0.51, 5.1, null]}, "b": {"300 K": [0.054, 0.53, 5.2, null], "600 K": [0.053, 0.53, 5.1, null], "900 K": [0.052, 0.52, 5.1, null]}, "c": {"300 K": [0.052, 0.52, 5.1, null], "600 K": [0.051, 0.51, 5.0, null], "900 K": [0.05, 0.5, 4.9, null]}}, "fermi_level_above_the_conduction_band_bottom_eV": {"300 K": [-0.06, 0.01, 0.14, null], "600 K": [-0.17, -0.05, 0.13, null], "900 K": [-0.31, -0.12, 0.1, null]}, "conductivity_mass_in_electron_masses": {"300 K": [0.53, 0.53, 0.55, null], "600 K": [0.54, 0.54, 0.55, null], "900 K": [0.55, 0.55, 0.56, null]}, "seebeck_mass_in_electron_masses": {"300 K": [0.52, 0.53, 0.53, null], "600 K": [0.53, 0.53, 0.53, null], "900 K": [0.53, 0.53, 0.53, null]}, "highest_power_factor_over_relaxation_time_1e10_W_per_m_K2_s": {"300 K": 3.0, "600 K": 8.5, "900 K": 15}, "doping_at_that_power_factor_per_cm3": {"300 K": 3e+19, "600 K": 1e+20, "900 K": 2e+20}, "seebeck_coefficient_at_that_power_factor_microvolt_per_K": {"300 K": -130, "600 K": -131, "900 K": -134}, "gap_of_these_bands_eV": 7.1}, "ground_state": {"method": "r²SCAN", "program": "dft", "energy_above_hull_meV_per_atom": 0, "magnetic_order": "none"}, "notes_on_the_results": {"notes": ["The bands are r²SCAN's, corrected by a fit to HSE06's own levels at 40 k-points. Near the edges the fit misses a point that is left out of it by about 1 meV, on average.", "The bands have a gap of 7.10 eV, against a gap of 5.94 eV in r²SCAN with spin–orbit coupling.", "Within 0.3 eV of their bottom, the conduction bands have minima at Γ (one valley).", "A null Seebeck coefficient at one doping is where the Fermi level would lie over 0.5 eV beyond the gap, which wasn't calculated."]}, "run_times": {"this_property": ["r²SCAN+SOC single point with band energies, 5 runs (14 atoms, 63 k-points): from 7 s (bands at 8 k-points) to 19 s (bands at 72 k-points) on 16 vCPUs (AMD EPYC), summing to 56 s.", "Gaussian-process model of a hybrid's correction to the bands, 3 runs: 1 to 2 s each on 4 vCPUs (AMD EPYC), summing to 5 s.", "HSE06+SOC single point with band energies, 2 runs (14 atoms, 3×3×3 k-mesh, light settings): 55 s (bands at 14 k-points) and 82 s (bands at 18 k-points) on 16 vCPUs (AMD EPYC).", "BoltzTraP2, band interpolation and Boltzmann transport (14 atoms, 7 bands, 93 irreducible k-points): 8 s on 4 vCPUs (AMD EPYC).", "BoltzTraP2, band interpolation and search for valleys (14 atoms, 7 bands, 93 irreducible k-points): 4 s on 4 vCPUs (AMD EPYC).", "Together these used 53 vCPU-minutes."]}}